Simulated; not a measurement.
{"reaction": "Sn(hmds)2 + HF → SnF(hmds) + SiMe3(NHSiMe3)", "what": "Exchange of hmds in bis(bis(trimethylsilyl)amido)tin with HF, in the gas", "ligands": {"hmds": "bis(trimethylsilyl)amido"}, "about": "Each species is calculated as one uncharged molecule in vacuum, in its lowest form found, whatever its form in a real solid, liquid or vapour. Molecules are chosen to fill series, and some have never been made.", "series": ["Exchange of X in SnX2 with HF, in the gas", "Exchange of hmds in Sn(hmds)2 with a co-reactant, in the gas"], "method": {"program": "The DFT code, in Gaussian basis sets, with all electrons and scalar relativity (X2C).", "structures": "Shapes, conformers and spins were searched with the learned potential OrbMol-v2. The lowest few of each spin were then relaxed in PBE0-D3(BJ), which also gave the harmonic vibrations. That used x2c-TZVPPall on C and H, and the energies' basis on other atoms.", "energies": "Single points on those structures, each with a search for lower electronic states, in x2c-TZVPPall (quadruple zeta from K on) with added diffuse functions, and with no counterpoise correction. Open shells are unrestricted, and so is a singlet where that lowers it. Each species has the spin that is lowest in ωB97M-V, which is the main method. ωB97M(2) is a double hybrid.", "thermal_terms": "An ideal gas at 1 bar, of rigid rotors with PBE0-D3(BJ)'s unscaled harmonic vibrations. The entropy of modes under about 100 cm⁻¹ is damped by Grimme's formula. Only one conformer counts, so entropies and free energies of floppy molecules are rough. All the methods share these terms, and the spin–orbit shift.", "charges_and_bond_orders": "Intrinsic charges and spin populations come from the DFT code's own form of intrinsic atomic orbitals, and bond orders are Wiberg–Mayer indices in similar orbitals.", "spin_orbit_coupling": "Its shift is that of self-consistent two-component PBE0, in a triple-zeta basis with spin–orbit core potentials on heavy atoms. A light degenerate radical has its first-order lowering instead, and a free F, Cl or Br atom has its hydride's shift plus that lowering (an atom's from the DFT code's built-in PBE atom)."}, "check_against_measurements": "This reaction counts as unchecked, as the check had too few cases like it. On 30 measured exchange enthalpies (nearly all the mean, per ligand, of replacing all of a centre's halides, methyls or hydrides with HF or water), ωB97M-V is off by a mean of 5 kJ/mol (11%), and passes the marks that were set beforehand.", "check_of_the_search": "Of 139 random reactions that were searched again, with 2.5 times the effort and other random starts, 0 of 263 species and 2 of 32 saddles came out over 4 kJ/mol lower. The largest fall in a barrier was 41 kJ/mol (13%). The reaction enthalpies moved by a mean of 0.1 kJ/mol (0.04%). That leaves out 1 whose repeat hadn't ended.", "products_less_reactants": {"enthalpy_at_298_K_kJ_per_mol": {"ωB97M-V": -78.6, "PBE0-D3(BJ)": -71.1, "r²SCAN-D4": -88.0, "ωB97M(2)": -78.4}, "agreement": "The 4 values agree on its sign. They span 17 kJ/mol, or 22% of ωB97M-V's.", "its_parts_kJ_per_mol": {"ωB97M-V electronic energy": -79.7, "spin–orbit shift": 0.3, "PBE0-D3(BJ) zero-point energy": 3.9, "heating to 298 K": -3.1}, "PBE0-D3(BJ)_entropy_at_298_K_J_per_mol_K": 86, "ωB97M-V_Gibbs_energy_at_1_bar_kJ_per_mol": {"298 K": -104, "500 K": -123, "700 K": -141}, "D3(BJ)_dispersion's_part_of_PBE0's_value_kJ_per_mol": 42.7}, "barrier": {"path": "One step, in the reactant's spin, in which one molecule of the co-reactant binds to the centre, and passes a hydrogen to the leaving ligand's donor atom. No other mechanism was searched, and one may be faster. Any complex of the two reactants isn't calculated here. Where a Lewis acid meets a base such as NH3 or H2O, the barrier from their complex can be higher by 100 kJ/mol or more.", "search": "It's the lowest found in 56 tries with the learned potential OrbMol-v2, refined in PBE0-D3(BJ). Only the potential's own saddle, which lies close by, was followed downhill to both sides.", "check_against_measurements": "This kind of step is unchecked, as the check had no such case. A check on 9 measured activation energies (of β-hydride elimination from alkyls of B, Al and Ga, and of the decay of SiH4, Si2H6 and GeH4) missed its marks, as only 5 gave a saddle in PBE0. With ωB97M-V added for such saddles, 9 of the same cases give one, and ωB97M-V is off by a mean of 10 kJ/mol (6.3%), and most on Si2H6, whose saddle lies under its products. Its changes between like molecules are 83% off, and too few are clear for a verdict.", "notes": ["The saddle lies below the separate reactants, which first bind to each other."], "from_the_separate_reactants_to_the_saddle_without_tunnelling": {"enthalpy_at_298_K_kJ_per_mol": {"ωB97M-V": -33.7, "PBE0-D3(BJ)": -34.7, "r²SCAN-D4": -43.1, "ωB97M(2)": -27.7}, "agreement": "The 4 values agree on its sign. They span 15 kJ/mol, or 46% of ωB97M-V's.", "its_parts_kJ_per_mol": {"ωB97M-V electronic energy": -31.5, "spin–orbit shift": 0.2, "PBE0-D3(BJ) zero-point energy": 2.8, "heating to 298 K": -5.2}, "PBE0-D3(BJ)_entropy_at_298_K_J_per_mol_K": -146, "ωB97M-V_Gibbs_energy_at_1_bar_kJ_per_mol": {"298 K": 10, "500 K": 41, "700 K": 72}, "D3(BJ)_dispersion's_part_of_PBE0's_value_kJ_per_mol": -8.1}, "saddle_in_PBE0-D3(BJ)": {"imaginary_wavenumber_cm⁻¹": 175, "breaking": [{"bond": "F–H", "length_Å": 1.043, "order": 0.48}, {"bond": "Sn–N", "length_Å": 2.226, "order": 0.63}], "forming": [{"bond": "N–H", "length_Å": 1.448, "order": 0.31}, {"bond": "Sn–F", "length_Å": 2.579, "order": 0.16}], "moving_hydrogen's_intrinsic_charge_e": 0.4, "centre's_intrinsic_charge_e": 0.9, "atoms_Å": "Sn 0.000 0.000 0.000; C -0.467 -0.948 -3.871; Si 1.266 -0.678 -3.229; C 2.204 0.091 -4.663; C 2.061 -2.322 -2.833; N 1.203 0.397 -1.830; Si 2.534 1.512 -1.539; C 4.193 0.642 -1.606; C 2.402 2.270 0.176; C 2.492 2.943 -2.744; H -0.890 -0.012 -4.241; H -1.145 -1.337 -3.114; H -0.445 -1.663 -4.698; H 1.715 1.001 -5.016; H 2.191 -0.628 -5.488; H 3.247 0.324 -4.450; H 2.092 -2.942 -3.733; H 1.482 -2.849 -2.077; H 3.086 -2.207 -2.474; H 4.995 1.370 -1.458; H 4.376 0.138 -2.556; H 4.271 -0.102 -0.811; H 3.224 2.984 0.283; H 2.505 1.544 0.987; H 1.471 2.819 0.328; H 1.504 3.410 -2.745; H 3.219 3.702 -2.443; H 2.725 2.644 -3.765; C -1.748 -3.909 -1.987; Si -1.872 -2.719 -0.544; C -3.022 -1.291 -0.952; C -2.678 -3.672 0.860; N -0.322 -2.074 -0.107; Si 0.821 -2.951 0.862; C 1.113 -4.690 0.233; C 2.450 -2.005 0.842; C 0.311 -3.058 2.665; H -2.745 -4.237 -2.296; H -1.184 -4.798 -1.697; H -1.253 -3.473 -2.854; H -2.633 -0.596 -1.699; H -3.970 -1.677 -1.335; H -3.254 -0.715 -0.051; H -2.799 -3.050 1.750; H -3.670 -4.011 0.550; H -2.105 -4.558 1.143; H 1.451 -4.703 -0.804; H 1.876 -5.179 0.844; H 0.205 -5.293 0.298; H 3.198 -2.556 1.418; H 2.835 -1.871 -0.169; H 2.379 -1.017 1.313; H -0.603 -3.637 2.802; H 0.135 -2.061 3.079; H 1.099 -3.529 3.260; F -1.013 1.416 -1.903; H -0.025 1.126 -2.068"}}, "rates": {"method": "Transition-state theory for this one path, with no tunnelling or recrossing, for a free precursor molecule in 100 Pa of the co-reactant. It's capped where the step or its reverse would outrun the collisions of hard spheres 5 Å across. Where the two bind by over about 90 kJ/mol, most of the precursor can be held as their complex, and reacts more slowly than this. It's the forward rate alone, in the high-pressure limit, so a small molecule at a reactor's pressure can be far slower, and a surface far faster. The rates aren't checked against measurements, and an error of 10 kJ/mol changes one 8-fold at 300 °C. The methods share their entropies, whose error can be tenfold too, and isn't in the spread.", "200 °C": {"log10_of_the_rate_per_s": {"ωB97M-V": 6.0, "PBE0-D3(BJ)": 6.1, "r²SCAN-D4": 6.9, "ωB97M(2)": 5.3}, "spread_across_methods_in_powers_of_ten": 1.6, "at the cap that the reactants' meeting sets": ["r²SCAN-D4"], "in_ωB97M-V": {"set_by": "the saddle", "ΔH_kJ_per_mol": -35, "log10_of_the_prefactor_of_exp(−ΔH/RT)_per_s": 2.1}}, "300 °C": {"log10_of_the_rate_per_s": {"ωB97M-V": 5.3, "PBE0-D3(BJ)": 5.4, "r²SCAN-D4": 6.2, "ωB97M(2)": 4.8}, "spread_across_methods_in_powers_of_ten": 1.4, "in_ωB97M-V": {"set_by": "the saddle", "ΔH_kJ_per_mol": -36, "log10_of_the_prefactor_of_exp(−ΔH/RT)_per_s": 2.1}}, "400 °C": {"log10_of_the_rate_per_s": {"ωB97M-V": 4.9, "PBE0-D3(BJ)": 5.0, "r²SCAN-D4": 5.6, "ωB97M(2)": 4.4}, "spread_across_methods_in_powers_of_ten": 1.2, "in_ωB97M-V": {"set_by": "the saddle", "ΔH_kJ_per_mol": -36, "log10_of_the_prefactor_of_exp(−ΔH/RT)_per_s": 2.1}}}, "species": [{"species": "Sn(hmds)2", "name": "bis(bis(trimethylsilyl)amido)tin", "formula": "C12H36N2Si4Sn", "spin": "singlet", "spins_tried": ["singlet", "triplet"], "starts_relaxed": {"by the learned potential": 54, "by DFT, until clearly higher": 3}, "in_PBE0-D3(BJ)": {"bonds_to_the_centre": [{"ligand": "hmds", "count": 2, "distances_Å": {"Sn–N": 2.086}, "bond_order": 0.86, "relaxed_force_constant_N_per_m": 211, "ligand's_intrinsic_charge_e": -0.41}], "angles_degrees": {"N–Sn–N": [103]}, "centre's_charge_e": {"intrinsic": 0.81, "Bader": 1.2}, "dipole_moment_D": 0.46, "highest_filled_level_eV": -6.23, "orbital_gap_eV": 4.31, "zero_point_energy_kJ_per_mol": 1201.2, "entropy_at_298_K_J_per_mol_K": 845, "strongest_harmonic_infrared_bands_[cm⁻¹,km/mol]": [[856, 250], [869, 883], [944, 463], [959, 444], [1270, 350]], "atoms_Å": "Sn 0.000 0.000 0.000; C 0.268 -3.045 1.383; Si 1.871 -2.079 1.572; C 1.944 -1.475 3.346; C 3.273 -3.284 1.270; N 1.893 -0.767 0.426; Si 3.379 0.023 -0.014; C 3.030 1.710 -0.757; C 4.449 0.336 1.498; C 4.403 -0.989 -1.217; H -0.619 -2.458 1.638; H 0.146 -3.430 0.368; H 0.282 -3.904 2.060; H 1.871 -2.312 4.045; H 2.872 -0.940 3.556; H 1.114 -0.794 3.552; H 3.242 -3.675 0.250; H 4.256 -2.838 1.430; H 3.180 -4.130 1.956; H 2.424 1.657 -1.660; H 3.977 2.197 -1.006; H 2.516 2.355 -0.038; H 3.929 0.961 2.227; H 4.753 -0.585 2.000; H 5.360 0.860 1.197; H 3.820 -1.331 -2.072; H 4.820 -1.870 -0.727; H 5.238 -0.394 -1.596; C -2.558 1.577 -2.841; Si -0.741 1.878 -2.493; C 0.049 2.694 -3.984; C -0.645 3.115 -1.078; N 0.096 0.418 -2.041; Si 0.626 -0.726 -3.240; C -0.701 -1.000 -4.542; C 0.935 -2.402 -2.458; C 2.174 -0.160 -4.137; H -3.045 1.132 -1.970; H -2.704 0.901 -3.685; H -3.072 2.515 -3.068; H -0.024 2.085 -4.886; H 1.105 2.905 -3.803; H -0.453 3.644 -4.186; H -1.118 4.052 -1.384; H -1.168 2.778 -0.178; H 0.390 3.341 -0.810; H -1.622 -1.376 -4.093; H -0.353 -1.744 -5.264; H -0.943 -0.093 -5.099; H 1.246 -3.108 -3.232; H 1.705 -2.374 -1.688; H 0.019 -2.798 -2.009; H 1.952 0.673 -4.807; H 2.955 0.166 -3.451; H 2.578 -0.974 -4.744"}}, {"species": "HF", "name": "hydrogen fluoride", "formula": "HF", "smiles": "F", "spin": "singlet"}, {"species": "SnF(hmds)", "name": "(bis(trimethylsilyl)amido)fluorotin", "formula": "C6H18FNSi2Sn", "spin": "singlet", "spins_tried": ["singlet", "triplet"], "starts_relaxed": {"by the learned potential": 38, "by DFT, until clearly higher": 2}, "in_PBE0-D3(BJ)": {"bonds_to_the_centre": [{"ligand": "F", "count": 1, "distances_Å": {"Sn–F": 1.963}, "bond_order": 0.61, "relaxed_force_constant_N_per_m": 289, "ligand's_intrinsic_charge_e": -0.62}, {"ligand": "hmds", "count": 1, "distances_Å": {"Sn–N": 2.048}, "bond_order": 0.98, "relaxed_force_constant_N_per_m": 252, "ligand's_intrinsic_charge_e": -0.35}], "angles_degrees": {"F–Sn–N": [96]}, "centre's_charge_e": {"intrinsic": 0.97, "Bader": 1.3}, "dipole_moment_D": 2.63, "highest_filled_level_eV": -7.14, "orbital_gap_eV": 4.96, "zero_point_energy_kJ_per_mol": 605.0, "entropy_at_298_K_J_per_mol_K": 585, "strongest_harmonic_infrared_bands_[cm⁻¹,km/mol]": [[837, 120], [864, 143], [889, 455], [942, 476], [1270, 153]], "atoms_Å": "Sn 0.000 0.000 0.000; F 0.360 -1.829 0.617; C 3.136 -2.279 -1.163; Si 3.238 -0.674 -0.211; C 4.898 0.130 -0.570; C 3.207 -0.988 1.632; N 1.899 0.374 -0.669; Si 2.062 1.665 -1.830; C 3.163 3.053 -1.226; C 0.375 2.433 -2.162; C 2.690 1.008 -3.469; H 3.166 -2.096 -2.240; H 3.967 -2.941 -0.910; H 2.203 -2.795 -0.926; H 5.062 1.008 0.055; H 5.677 -0.597 -0.326; H 5.038 0.419 -1.612; H 3.241 -0.046 2.185; H 4.083 -1.573 1.924; H 2.317 -1.542 1.932; H 4.209 2.756 -1.152; H 3.105 3.900 -1.914; H 2.841 3.400 -0.241; H -0.072 2.892 -1.277; H 0.508 3.228 -2.901; H -0.349 1.729 -2.582; H 3.668 0.533 -3.381; H 1.996 0.266 -3.871; H 2.777 1.817 -4.199"}}, {"species": "SiMe3(NHSiMe3)", "name": "hexamethyldisilazane", "formula": "C6H19NSi2", "smiles": "C[Si](C)(C)N[Si](C)(C)C", "spin": "singlet"}], "run_times": ["search over shapes, conformers and spins, with the learned potential OrbMol-v2, 4 runs (2 to 55 atoms): 10 to 924 s each on 4 vCPUs (AMD EPYC).", "PBE0-D3(BJ) relaxations and vibrations, in the DFT code (55 atoms): 898 s on 32 vCPUs (AMD EPYC).", "single points in four functionals, with PBE0's charges and bond orders, in the DFT code, 2 runs (55 to 57 atoms): 373 to 468 s each on 32 vCPUs (AMD EPYC).", "PBE0-D3(BJ) relaxations and vibrations, in the DFT code (2 atoms): 4 s on 4 vCPUs (AMD EPYC).", "single points in four functionals, with PBE0's charges and bond orders, in the DFT code (2 atoms): 9 s on 4 vCPUs (AMD EPYC).", "PBE0-D3(BJ) relaxations and vibrations, in the DFT code, 2 runs (28 to 29 atoms): 81 to 389 s each on 16 vCPUs (AMD EPYC).", "single points in four functionals, with PBE0's charges and bond orders, in the DFT code, 2 runs (28 to 29 atoms): 120 to 176 s each on 16 vCPUs (AMD EPYC).", "PBE0 single points without and with spin–orbit coupling, in the DFT code, 2 runs (55 to 57 atoms): 79 to 101 s each on 16 vCPUs (AMD EPYC).", "PBE0 single points without and with spin–orbit coupling, in the DFT code (2 atoms): 3 s on 4 vCPUs (AMD EPYC).", "PBE0 single points without and with spin–orbit coupling, in the DFT code, 2 runs (28 to 29 atoms): 22 to 37 s each on 8 vCPUs (AMD EPYC).", "search for the saddle point, with the learned potential OrbMol-v2 (57 atoms): 6,596 s on 4 vCPUs (AMD EPYC).", "PBE0-D3(BJ) saddle search and vibrations, in the DFT code (57 atoms): 934 s on 32 vCPUs (AMD EPYC)."]}